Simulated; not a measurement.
{"formula": "V3Ge", "space_group": "Pm-3n", "property": "the elastic constants, and the bulk, shear and Young's moduli", "method": {"name": "small strains, starting from the crystal as relaxed in BLYP", "program": "our DFT code", "run_in": "BLYP", "as_run": ["Our DFT code strained the relaxed crystal, in BLYP."], "in_general": "The cell is strained slightly along each independent direction, its atoms are relaxed, and the elastic constants are read from the stresses, in the ground state's own method and magnetic order. The moduli are Hill's means for a dense polycrystal at 0 K. They say how a perfect crystal gives at first, and nothing of when it yields or breaks. Our DFT code, VASP or ABINIT gives the forces and stresses, and our own scripts fit the constants to them. Outside our DFT code they also relax the atoms, and they correct VASP's stress for its cutoff."}, "notes": ["Our DFT code strained the relaxed crystal, in BLYP."], "structure": {"cell": {"a": 4.821}, "sites": [["V", "6c", 0.25, 0, 0.5], ["Ge", "2a", 0, 0, 0]], "relaxed_in": "BLYP", "starting_structure": "a measured one from the Crystallography Open Database"}, "values": {"bulk_modulus_in_GPa": 166, "shear_modulus_in_GPa": 31, "Young's_modulus_in_GPa": 88}, "notes_on_the_results": {"notes": ["Elastic constants in GPa (atoms relaxed under strains of about 2%): C₁₁ = 206, C₁₂ = 145, C₄₄ = 31.9.", "A polycrystal, by Hill's mean: bulk modulus 166 GPa, shear modulus 31.3 GPa, Young's modulus 88.4 GPa, Poisson's ratio 0.41."]}, "run_times": {"this_calculation": ["Our DFT code, BLYP relaxation in a fixed cell for the elastic constants, 2 runs (8 atoms, 14×14×14 k-mesh): 49 s (5 steps) and 97 s (7 steps) on 16 vCPUs."]}}